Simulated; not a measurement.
{"formula": "BeMnPaO5", "space_group": "C2/c", "property": "electric field gradients and quadrupole couplings", "method": {"name": "r²SCAN+U (U = 1.7 eV on Mn)", "program": "dft", "known_error": "In our tests on 74 crystals, none a known magnet or with a U, 83 quadrupole couplings lay typically 10% from the measured ones, but small ones can be far off, and in four salts with nearly degenerate d orbitals Fe's Mössbauer splittings were mostly 1.6 to 3 times too large."}, "notes": ["The gradients are for atoms at rest. Vzz is the tensor's principal value of largest size. A coupling is the size of eQVzz/h, for the isotope's tabulated quadrupole moment Q (Stone, IAEA, INDC(NDS)-0833, 2021). A site's number counts its element's sites in the structure's order.", "Spin–orbit coupling is left out, which can move the gradients at and beside Pa. In our tests it moved some heavy elements' by next to nothing, and Bi's in Bi₂Se₃ by over half.", "The gradients are those of the magnetic state, whose order, uneven filling of the orbitals or slight distortion can give a site a gradient or an asymmetry that the structure's symmetry forbids. Where it makes a site's atoms differ, the largest is given. An NQR line leaves out the hyperfine field of that order, which would split it.", "The remaining notes are on the crystal's structure and ground state.", "Few compounds of Pa have been made, so a missing competing phase is likelier than usual.", "In our tests on oxides, the gap in r²SCAN with a U missed measured ones by 0.5 eV on average, and was about as often too wide as too narrow.", "r²SCAN+U can choose the wrong magnetic order, or give one to a crystal that really has none."], "caution": "The crystal's structure or ground state is in some doubt; see the notes after the results.", "values": {"sites": {"Be": {"Vzz_1e21_V_per_m2": 0.083, "asymmetry": 0.66, "isotope": "9Be", "quadrupole_coupling_size_MHz": 0.106, "highest_NQR_line_MHz": 0.056}, "Mn": {"Vzz_1e21_V_per_m2": 8.25, "asymmetry": 0.17, "Vzz_axis": "at 87° to its shortest bond (to O)", "isotope": "55Mn", "quadrupole_coupling_size_MHz": 65.8, "highest_NQR_line_MHz": 19.6}, "Pa": {"Vzz_1e21_V_per_m2": null}, "O1": {"Vzz_1e21_V_per_m2": -6.0, "asymmetry": 0.61, "isotope": "17O", "quadrupole_coupling_size_MHz": 3.71, "highest_NQR_line_MHz": 1.05}, "O2": {"Vzz_1e21_V_per_m2": -4.51, "asymmetry": 0.79, "isotope": "17O", "quadrupole_coupling_size_MHz": 2.79, "highest_NQR_line_MHz": 0.764}, "O3": {"Vzz_1e21_V_per_m2": -1.4, "asymmetry": 0.24, "isotope": "17O", "quadrupole_coupling_size_MHz": 0.865, "highest_NQR_line_MHz": 0.257}}}, "structure": {"cell": {"a": 6.473, "b": 8.648, "c": 6.391, "beta": 99.28}, "sites": [["Be", "4e", 0, 0.2738, 0.25], ["Mn", "4a", 0, 0, 0], ["Pa", "4e", 0, 0.619, 0.25], ["O", "4e", 0, 0.8795, 0.25], ["O", "8f", 0.1602, 0.1566, 0.1563], ["O", "8f", 0.1055, 0.3918, 0.4352]], "relaxed_in": "r²SCAN+U (U = 1.7 eV on Mn)", "starting_structure": "a calculated one from the Alexandria database"}, "ground_state": {"method": "r²SCAN+U", "program": "dft", "energy_above_hull_meV_per_atom": 75, "magnetic_order": "ferromagnetic", "kind_of_order_is_decided_in_this_method": false}, "notes_on_the_results": {"notes": ["In 10²¹ V/m², Vzz comes out as −22.5 (asymmetry 0.37) at Pa. That isn't given as a value, since the f shell may be partly filled, and this calculation can't be relied on for which of its orbitals are filled.", "By Löwdin's projections, Mn's d orbitals hold 5.02 electrons, and dxy + dx²−y² − (dxz + dyz)/2 − dz² is −0.28, with z along the axis of Vzz. These counts move charge from anions to cations, so they compare only between sites with like neighbours, and to about 0.03 electron. A positive imbalance makes Vzz more positive, but uneven p orbitals, which aren't counted, often outweigh it.", "The remaining notes are on the crystal's structure and ground state.", "The crystal's relaxation moved far from the starting structure.", "The magnetic order is undecided, since the lowest states are too close to rank with confidence.", "The gap depends on the order: in r²SCAN+U and on the same k-points, another state, with opposed spins and no net moment, has a gap that is 0.17 eV wider.", "The electrons with a U may settle in several states, and this is the lowest that a search found in this cell."]}, "run_times": {"this_property": ["r²SCAN+U single point with electric field gradients (16 atoms, 216 k-points, spin-polarised): 35 s on 16 vCPUs (Intel Xeon).", "r²SCAN+U single point (16 atoms, 216 k-points, spin-polarised): 29 s on 16 vCPUs (Intel Xeon).", "Together these used 17 vCPU-minutes."]}}